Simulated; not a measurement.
{"formula": "ZrCuAuIn", "space_group": "F-43m", "property": "orbital make-up of the electronic states", "method": {"name": "r²SCAN, with Löwdin's projections of the states", "program": "our DFT code", "known_error": "In our tests on 61 crystals, our DFT code and VASP agreed within 0.05 eV on a centre and 1 point on a share nine times in ten, but another choice of orbitals often changes a share by 10 to 60% of itself, and typically moves a centre by 0.1 eV, or by 0.3 for an early metal's d and 0.7 for a metal's p."}, "notes": ["Our DFT code projects the states on free atoms' orbitals, made orthogonal by Löwdin's method, and our own script averages over energy, so counts and shares are approximate.", "A shell's centre is the mean energy of the middle 80% of its filled states, over all its element's atoms, and its marks are the means around their 10% and 90% points. Its count includes its share of the bonds, so a formally empty shell has one too.", "Energies are from the Fermi level, and states are counted down to −12 eV, or −17 for Zr 4d, In 5s and In 5p. A shell may have gaps between its marks, so its centre is a mean and needn't be a level. Weight in a distant band can pull a mark far out, and the centre too.", "Densities of states are of both spins, and are converged to about 5%, except beside narrow peaks and in dips. Those at the Fermi level are averaged over about 0.1 eV, so beside a steep edge they take in its tail.", "The rest of the states lies in shells that aren't named, such as most elements' outer s, or in no orbital, as between the atoms. Most metals' empty p shells aren't projected on, so their neighbours' counts and shares take in part of that weight.", "These states are calculated without spin–orbit coupling, which would split Au 5d and In 5p."], "structure": {"cell": {"a": 6.603}, "sites": [["Zr", "4a", 0, 0, 0], ["Cu", "4c", 0.25, 0.25, 0.25], ["Au", "4d", 0.75, 0.75, 0.75], ["In", "4b", 0.5, 0.5, 0.5]], "relaxed_in": "r²SCAN", "starting_structure": "a calculated one from the Open Quantum Materials Database"}, "values": {"filled_shells": {"Zr 4d": {"electrons_per_atom": 3.2, "centre_eV": -2.96, "lower_mark_eV": -6.6, "upper_mark_eV": -0.6}, "Cu 3d": {"electrons_per_atom": 9.7, "centre_eV": -3.55, "lower_mark_eV": -4.2, "upper_mark_eV": -2.8}, "Au 5d": {"electrons_per_atom": 9.5, "centre_eV": -5.91, "lower_mark_eV": -6.7, "upper_mark_eV": -4.4}, "In 5s": {"electrons_per_atom": 1.2, "centre_eV": -7.06, "lower_mark_eV": -9.1, "upper_mark_eV": -2.8}, "In 5p": {"electrons_per_atom": 2.7, "centre_eV": -3.75, "lower_mark_eV": -6.9, "upper_mark_eV": -1.1}}, "states_at_the_fermi_level_per_eV_per_atom": 0.33, "mean_states_per_eV_per_atom_in_ranges_from_the_fermi_level": {"−1.5 to 0 eV": 0.34, "−0.3 to 0 eV": 0.28, "0 to 0.3 eV": 0.43, "0 to 1.5 eV": 0.78}, "shares_at_the_fermi_level_percent": {"Zr 4d": 57, "In 5p": 16, "Au 5d": 8, "Cu 3d": 3, "In 5s": 1, "the rest": 15}, "states_at_the_fermi_level_per_eV_per_atom_of_its_element": {"Zr 4d": 0.75, "Cu 3d": 0.045, "Au 5d": 0.1, "In 5s": 0.015, "In 5p": 0.21}}, "ground_state": {"method": "r²SCAN", "program": "our DFT code", "energy_above_hull_meV_per_atom": 88, "magnetic_order": "none"}, "notes_on_the_results": {"notes": ["Within 1.5 eV of the Fermi level the density of states, per eV and atom and averaged over about 0.1 eV, is highest (1.74) at +1.10 eV. It stays above half of that from +0.88 to +1.38 eV. Within 1.5 eV of the Fermi level it is lowest (0.19) at −0.55 eV."]}, "run_times": {"this_property": ["Our DFT code, r²SCAN single point with density of states (4 atoms, 9×9×9 k-mesh, 17×17×17 k-mesh for the density of states): 24 s on 4 vCPUs (Intel Xeon)."]}}